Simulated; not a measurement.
{"formula": "ThS2Br2", "space_group": "P-1", "property": "spin–orbit splittings at the band edges", "method": {"name": "r²SCAN with spin–orbit coupling", "program": "dft", "known_error": "In our tests on 11 semiconductors with no atom heavier than tellurium, r²SCAN's split-off energies were typically 5% under the measured ones (in Carrier and Wei, arXiv:cond-mat/0403409), while its gaps are usually too narrow, and its spin splittings have had only one test against measurement (Sakano et al., arXiv:1205.3005)."}, "notes": ["The bands, and so the gap, were made self-consistent with spin–orbit coupling, with no atom moved.", "The crystal has an inversion, which with time reversal keeps every level twofold, so no band's spins are split.", "Coordinates of k are in the reciprocal axes of the conventional cell.", "The remaining notes are on the crystal's structure and ground state.", "The gap in r²SCAN+rVV10 is typically 20 to 30% too narrow, by our tests."], "structure": {"cell": {"a": 7.202, "b": 7.501, "c": 7.415, "alpha": 65.1, "beta": 66.9, "gamma": 61.48}, "sites": [["Th", "2i", 0.1431, 0.2097, 0.0035], ["S", "2i", 0.057, 0.5902, 0.6812], ["S", "2i", 0.2285, 0.4611, 0.1342], ["Br", "2i", 0.1944, 0.9779, 0.7414], ["Br", "2i", 0.4107, 0.8196, 0.2579]], "relaxed_in": "r²SCAN+rVV10", "starting_structure": "a calculated one from the Alexandria database"}, "values": {"r²SCAN_gap_without_the_coupling_eV": 2.52, "r²SCAN_gap_with_the_coupling_eV": 2.53, "valence_top_at": "zone-boundary point k = (0.5, 0.5, 0)", "conduction_bottom_at": "near k = (0.33, 0.58, 0.17)", "valence_spin_splitting_meV": 0, "valence_spin_splitting_coefficient_α_eV_Å": 0, "conduction_spin_splitting_meV": 0, "conduction_spin_splitting_coefficient_α_eV_Å": 0}, "ground_state": {"method": "r²SCAN+rVV10", "program": "dft", "energy_above_hull_meV_per_atom": 37, "magnetic_order": "none"}, "notes_on_the_results": {"notes": ["Without the coupling, neither edge is a threefold level that lies clear of the other bands, so no split-off energy is given."]}, "run_times": {"this_property": ["r²SCAN single point (10 atoms, 36 k-points): 10 s on 4 vCPUs (Intel Xeon).", "r²SCAN single point (10 atoms, 5×5×5 k-mesh): 3 s on 16 vCPUs (AMD EPYC).", "r²SCAN single point with band energies, 2 runs (10 atoms, 36 k-points): 8 s (bands at 126 k-points) and 8 s (bands at 53 k-points) on 16 vCPUs (Intel Xeon).", "r²SCAN single point with band energies (10 atoms, 36 k-points, bands at 30 k-points): 39 s on 4 vCPUs (Intel Xeon).", "r²SCAN+SOC single point with band energies (10 atoms, 36 k-points, with a search for the band edges over many further k-points): 23 s on 16 vCPUs (Intel Xeon).", "Together these used 14 vCPU-minutes."]}}